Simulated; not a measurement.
{"formula": "MoSeS", "space_group": "R3m", "property": "Seebeck coefficient against doping and temperature", "of": {"carriers": "holes"}, "method": {"name": "Boltzmann equation at a constant relaxation time, on HSE06's bands with spin–orbit coupling, as our own script fitted them to its levels and r²SCAN's", "program": "The DFT code and BoltzTraP2 26.3.1", "known_error": "In our tests on 16 doped crystals with gaps under 1 eV in r²SCAN, it missed 66 measured coefficients by 20 μV/K in the median, and nine in ten by under 70."}, "notes": ["BoltzTraP2 interpolated the bands from 395 k-points that symmetry leaves distinct, and misses further points near the edges by about 1 meV.", "Each mass is that of one parabolic band with as many holes and the same conductivity or Seebeck coefficient.", "The values without an axis are for grains of all orientations side by side.", "While one sign of carrier conducts, the coefficient depends on how the relaxation time changes with energy, and not on its length. The second set of values has scattering in proportion to the density of states, which in doped crystals missed measurements by more, nearly always falling short, and sometimes had the wrong sign.", "Doping only moves the Fermi level in the static crystal's bands, which is crude at 10²¹ per cm³. Phonon drag and polarons are left out, and whether the crystal can be so doped or so heated isn't calculated."], "caution": "Some of these results are doubtful; see the notes after them.", "values": {"net_doping_per_cm3": [1e+18, 1e+19, 1e+20, 1e+21], "seebeck_coefficient_microvolt_per_K": {"300 K": [459, 265, 100, 28], "600 K": [550, 353, 168, 60], "900 K": [603, 408, 219, 89]}, "seebeck_coefficient_with_scattering_by_density_of_states_microvolt_per_K": {"300 K": [410, 219, 70, -2], "600 K": [501, 305, 127, 6], "900 K": [551, 354, 167, 19]}, "seebeck_coefficient_by_axis_microvolt_per_K": {"a": {"300 K": [459, 265, 100, 29], "600 K": [550, 353, 169, 63], "900 K": [604, 410, 220, 96]}, "c": {"300 K": [458, 264, 99, 25], "600 K": [548, 352, 167, 49], "900 K": [599, 405, 214, 69]}}, "conductivity_over_relaxation_time_1e18_per_ohm_m_s": {"300 K": [0.037, 0.37, 3.6, 32], "600 K": [0.036, 0.36, 3.6, 32], "900 K": [0.035, 0.35, 3.5, 31]}, "conductivity_over_relaxation_time_by_axis_1e18_per_ohm_m_s": {"a": {"300 K": [0.04, 0.4, 4.0, 36], "600 K": [0.04, 0.4, 3.9, 36], "900 K": [0.039, 0.39, 3.8, 36]}, "c": {"300 K": [0.029, 0.29, 2.9, 25], "600 K": [0.029, 0.29, 2.8, 24], "900 K": [0.028, 0.28, 2.7, 23]}}, "undoped_seebeck_coefficient_microvolt_per_K": {"900 K": -81}, "undoped_seebeck_coefficient_with_scattering_by_density_of_states_microvolt_per_K": {"900 K": 609}, "undoped_seebeck_coefficient_by_axis_microvolt_per_K": {"a": {"900 K": -82}, "c": {"900 K": -80}}, "undoped_conductivity_over_relaxation_time_1e18_per_ohm_m_s": {"900 K": 0.0028}, "undoped_conductivity_over_relaxation_time_by_axis_1e18_per_ohm_m_s": {"a": {"900 K": 0.0032}, "c": {"900 K": 0.0022}}, "undoped_carriers_of_each_sign_per_cm3": {"900 K": 4e+16}, "fermi_level_below_the_valence_band_top_eV": {"300 K": [-0.07, -0.01, 0.1, 0.44], "600 K": [-0.2, -0.08, 0.07, 0.42], "900 K": [-0.35, -0.17, 0.04, 0.4]}, "conductivity_mass_in_electron_masses": {"300 K": [0.77, 0.77, 0.78, 0.87], "600 K": [0.78, 0.78, 0.79, 0.88], "900 K": [0.8, 0.8, 0.81, 0.9]}, "seebeck_mass_in_electron_masses": {"300 K": [0.76, 0.77, 0.77, 0.94], "600 K": [0.77, 0.77, 0.78, 1.0], "900 K": [0.8, 0.8, 0.81, 1.1]}, "highest_power_factor_over_relaxation_time_1e10_W_per_m_K2_s": {"300 K": 3.7, "600 K": 11, "900 K": 25}, "doping_at_that_power_factor_per_cm3": {"300 K": 6e+19, "600 K": 1e+21, "900 K": 1e+21}, "seebeck_coefficient_at_that_power_factor_microvolt_per_K": {"300 K": 130, "600 K": 60, "900 K": 89}, "with_a_coefficient_of_at_least_100_microvolt_per_K": {"highest_power_factor_over_relaxation_time_1e10_W_per_m_K2_s": {"600 K": 10, "900 K": 23}, "doping_at_that_power_factor_per_cm3": {"600 K": 2e+20, "900 K": 7e+20}, "seebeck_coefficient_at_that_power_factor_microvolt_per_K": {"600 K": 129, "900 K": 101}}, "gap_of_these_bands_eV": 1.34}, "structure": {"cell": {"a": 3.241, "c": 19.07}, "sites": [["Mo", "3a", 0, 0, 0], ["Se", "3a", 0, 0, 0.2447], ["S", "3a", 0, 0, 0.4131]], "relaxed_in": "r²SCAN+rVV10", "starting_structure": "a calculated one from the Open Quantum Materials Database"}, "ground_state": {"method": "r²SCAN+rVV10", "program": "dft", "energy_above_hull_meV_per_atom": 7, "magnetic_order": "none"}, "notes_on_the_results": {"notes": ["The bands are r²SCAN's, corrected by a fit to HSE06's own levels at 73 k-points. Near the edges the fit misses a point that is left out of it by about 4 meV, on average.", "The bands have a gap of 1.34 eV, against a gap of 0.94 eV in r²SCAN with spin–orbit coupling.", "Within 0.3 eV of their top, the valence bands have maxima at the zone-boundary point k = (0, 0, 1.5) (one valley). Here k is in the reciprocal axes of the conventional cell. Valleys with a barrier of under 15 meV between them count as one.", "The undoped values hang on the gap, and the coefficient above all on the assumption that electrons and holes have the same relaxation time. At 900 K the two sets disagree even in its sign, so the bands alone don't settle it. At 900 K they hold only for a perfect crystal, since a real one's defects can outnumber so few carriers. At 300 and 600 K the gap is too wide for the sums to give them.", "The highest power factor is sought among the dopings of 10¹⁷ to 10²¹ per cm³ that give the coefficient the carriers' own sign, and leave the Fermi level within 0.5 eV of the gap. At 600 and 900 K it is still rising at one of those limits. At 600 and 900 K its coefficient is under 100 μV/K in size, so the carriers' own conduction of heat would leave a poor thermoelectric.", "The remaining notes are on the crystal's structure and ground state.", "At its size, the gap in r²SCAN+rVV10 is typically 20 to 40% too narrow, by our tests, and can be under half the real one."]}, "run_times": {"this_property": ["r²SCAN single point, 2 runs (3 atoms): 3 s (196 k-points) and 4 s (722 k-points) on 4 vCPUs (AMD EPYC).", "r²SCAN single point with band energies, 2 runs (3 atoms, 196 k-points): 4 s (bands at 37 k-points) and 6 s (bands at 151 k-points) on 4 vCPUs (AMD EPYC).", "r²SCAN+SOC single point with band energies, 5 runs (3 atoms, 196 k-points): from 8 s (bands at 28 k-points) to 21 s (bands at 198 k-points) on 4 vCPUs (AMD EPYC), summing to 67 s.", "Gaussian-process model of a hybrid's correction to the bands, 3 runs: 1 to 2 s each on 4 vCPUs (AMD EPYC), summing to 4 s.", "HSE06+SOC single point with band energies, 2 runs (3 atoms, 196 k-points, light settings): 62 s (bands at 25 k-points) and 66 s (bands at 20 k-points) on 16 vCPUs (AMD EPYC).", "BoltzTraP2, band interpolation and Boltzmann transport (3 atoms, 6 bands, 395 irreducible k-points): 9 s on 4 vCPUs (AMD EPYC).", "BoltzTraP2, band interpolation and search for valleys (3 atoms, 6 bands, 395 irreducible k-points): 6 s on 4 vCPUs (AMD EPYC).", "Together these used 41 vCPU-minutes."]}}